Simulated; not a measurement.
{"formula": "Na3VO2S2", "space_group": "Pbca", "property": "electric field gradients and quadrupole couplings", "method": {"name": "r²SCAN", "program": "dft", "known_error": "In our tests on 74 crystals, 83 quadrupole couplings of various elements lay typically 10% from the measured ones, and within 25% four times in five, though small ones can be far off."}, "notes": ["The gradients are for atoms at rest. Vzz is the tensor's principal value of largest size. A coupling is the size of eQVzz/h, for the isotope's tabulated quadrupole moment Q (Stone, IAEA, INDC(NDS)-0833, 2021). A site's number counts its element's sites in the structure's order.", "The remaining notes are on the crystal's structure and ground state.", "In a chromate or an alkali metal's vanadate, the gap in r²SCAN can be too wide, as four were by 15 to 23% in our tests."], "caution": "Some of these results are doubtful; see the notes after them.", "structure": {"cell": {"a": 5.91, "b": 17.563, "c": 11.61}, "sites": [["Na", "8c", 0.1391, 0.0485, 0.1713], ["Na", "8c", 0.2117, 0.7383, 0.1221], ["Na", "8c", 0.2391, 0.5995, 0.8721], ["V", "8c", 0.1645, 0.1117, 0.4415], ["O", "8c", 0.118, 0.6153, 0.0628], ["O", "8c", 0.2422, 0.5385, 0.3619], ["S", "8c", 0.205, 0.7186, 0.3714], ["S", "8c", 0.2309, 0.6018, 0.6236]], "relaxed_in": "r²SCAN", "starting_structure": "a measured one from the Crystallography Open Database"}, "values": {"sites": {"Na1": {"Vzz_1e21_V_per_m2": 0.98, "asymmetry": 0.77, "Vzz_axis": "at 88° to its shortest bond (to O)", "isotope": "23Na", "quadrupole_coupling_size_MHz": 2.46, "highest_NQR_line_MHz": 1.34}, "Na2": {"Vzz_1e21_V_per_m2": -0.81, "asymmetry": 0.17, "Vzz_axis": "towards a neighbouring O", "isotope": "23Na", "quadrupole_coupling_size_MHz": 2.03, "highest_NQR_line_MHz": 1.02}, "Na3": {"Vzz_1e21_V_per_m2": -0.59, "asymmetry": 0.22, "Vzz_axis": "at 14° to its shortest bond (to O)", "isotope": "23Na", "quadrupole_coupling_size_MHz": 1.49, "highest_NQR_line_MHz": 0.752}, "V": {"Vzz_1e21_V_per_m2": -3.5, "asymmetry": 0.98, "isotope": "51V", "quadrupole_coupling_size_MHz": 4.4, "highest_NQR_line_MHz": 0.844}, "O1": {"Vzz_1e21_V_per_m2": -2.28, "asymmetry": 0.4, "isotope": "17O", "quadrupole_coupling_size_MHz": 1.41, "highest_NQR_line_MHz": 0.411}, "O2": {"Vzz_1e21_V_per_m2": -1.91, "asymmetry": 0.48, "isotope": "17O", "quadrupole_coupling_size_MHz": 1.18, "highest_NQR_line_MHz": 0.341}, "S1": {"Vzz_1e21_V_per_m2": 3.77, "asymmetry": 0.77, "isotope": "33S", "quadrupole_coupling_size_MHz": 6.33, "highest_NQR_line_MHz": 3.46}, "S2": {"Vzz_1e21_V_per_m2": 4.25, "asymmetry": 0.54, "isotope": "33S", "quadrupole_coupling_size_MHz": 7.14, "highest_NQR_line_MHz": 3.74}}}, "ground_state": {"method": "r²SCAN", "program": "dft", "energy_above_hull_meV_per_atom": 0, "magnetic_order": "none"}, "notes_on_the_results": {"notes": ["Where the asymmetry is near 1, Vzz's sign and axis say little."]}, "run_times": {"this_property": ["r²SCAN single point with electric field gradients (64 atoms, 40 k-points): 25 s on 16 vCPUs (AMD EPYC)."]}}